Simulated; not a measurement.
{"formula": "RbK2LiH4", "space_group": "Cmcm", "property": "refractive index and optical absorption", "method": {"name": "r²SCAN by independent particles, moved to HSE06's gap, without excitons, local fields, phonons or spin–orbit coupling", "program": "dft", "known_error": "In our tests on 54 crystals with direct gaps over 1.2 eV, it missed the refractive index measured below the gap by 3% on average, while Abbe numbers were about a quarter too high, and absorption near the edge was often only half the measured."}, "notes": ["Coordinates of k are in the reciprocal axes of the conventional cell.", "The remaining notes are on the crystal's structure and ground state.", "The gap in r²SCAN is typically 20 to 30% too narrow, by our tests."], "values": {"refractive_index_at_long_wavelengths": 1.6, "electronic_permittivity": 2.55, "refractive_index_at_589_nm": 1.64, "refractive_index_at_589_nm_by_polarisation": {"along a": 1.65, "along b": 1.64, "along c": 1.63}, "birefringence_at_long_wavelengths": 0.012, "birefringence_at_589_nm": 0.012, "abbe_number": 19, "onset_of_direct_absorption_at_1_per_μm_eV": 4.4, "onset_above_band_gap_eV": 0.06, "onset_of_direct_absorption_at_10_per_μm_eV": 4.81, "direct_absorption_at_589_nm_per_μm": 0, "efficiency_of_an_ideal_solar_cell_0.5_μm_thick_by_direct_absorption_percent": 0.0}, "structure": {"cell": {"a": 3.847, "b": 12.995, "c": 13.207}, "sites": [["Rb", "4c", 0, 0.0993, 0.25], ["K", "8f", 0, 0.3651, 0.0459], ["Li", "4c", 0, 0.819, 0.25], ["H", "4a", 0, 0, 0], ["H", "4c", 0, 0.3992, 0.25], ["H", "8f", 0, 0.2635, 0.6349]], "relaxed_in": "r²SCAN", "starting_structure": "a calculated one from the Alexandria database"}, "ground_state": {"method": "r²SCAN", "program": "dft", "energy_above_hull_meV_per_atom": 35, "magnetic_order": "none"}, "notes_on_the_results": {"notes": ["Every transition is moved up by 0.58 eV, which makes the least direct gap 4.37 eV, as in HSE06. The band gap in HSE06 is 4.34 eV, and without phonons nothing is absorbed between the two.", "The transition across r²SCAN's least direct gap, at a point near k = (0.43, 0.92, 0), is weak: its Kane energy 2|p|²/m is 0.48 eV, as a mean over polarisations (0.00 along a, 0.00 along b and 1.4 along c). The first transition at that point whose mean Kane energy is 1 eV or more lies 0.46 eV higher.", "Some polarisation reaches 1 per μm at 4.37 eV, and at 4.55 eV all of them do, a spread of 0.17 eV. By axis, it is first reached at 4.55 eV along a, 4.52 eV along b and 4.37 eV along c.", "Up to 11 eV, the mean ε₂, smoothed by 0.1 eV, has peaks of 3.7 at 5.9 eV and 1.7 at 8.7 eV.", "The onsets share the error of HSE06's gap. In our tests on crystals other than halides to which it gave 4 to 6 eV, HSE06 missed 14 measured band gaps by 0.4 eV on average, nearly always too narrow, and 28 edges of absorption by as much, either way."]}, "run_times": {"this_property": ["HSE06 single point with band energies (16 atoms, 20 k-points, bands at 7 k-points): 19 s on 16 vCPUs (Intel Xeon).", "r²SCAN single point with independent-particle optics (16 atoms, 80 k-points, 40-point k-mesh for the optics, 98 bands, k·p interpolation between the k-points): 78 s on 4 vCPUs (Intel Xeon).", "r²SCAN single point with independent-particle optics (16 atoms, 80 k-points, 1 k-point for the optics, 34 empty bands): 29 s on 4 vCPUs (Intel Xeon).", "Together these used 12 vCPU-minutes."]}}